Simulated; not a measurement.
{"formula": "Al2SiO5", "space_group": "Pnnm", "property": "point defect", "of": {"defect": "P on Si's site"}, "method": {"name": "r²SCAN supercell at one k-point, searched from several starting structures in PBEsol, corrected for its size, and set against HSE06's band edges", "program": "VASP 6.6.1, with our DFT code for the band edges and the permittivity, and pydefect 0.10.1 for the correction", "known_error": "Twenty donors' levels were 0.15 eV from measured ones on average, but the seven deeper than 0.1 eV were 0.4 off and the worst 1.4; formation energies were 0.5 eV off for Schottky and Frenkel pairs, nearly all in halides, and a like calculation of neutral oxygen vacancies was 0.8 eV off."}, "notes": ["Charges from +1 to −1 were calculated, in a supercell of 64 atoms whose images lie 9.6 Å apart. There, at one mean-value k-point, away from Γ, VASP relaxed twelve defect structures with PBEsol, and then, with r²SCAN, the best at each charge that the defect held. A relaxation stops, often at its first step in the second functional, once it is predicted to gain under 4 meV more in the first or 8 meV in the second, and that gain is counted. One that runs out of steps may have up to 50 meV left. The size correction (after Kumagai and Oba) uses a static permittivity of 5.4 to 8.6 by axis.", "The remaining notes are on the crystal's structure and ground state.", "The gap in r²SCAN is typically 20 to 30% too narrow, by our tests."], "caution": "Some of these results are doubtful; see the notes after them.", "structure": {"cell": {"a": 7.791, "b": 7.897, "c": 5.558}, "sites": [["Al", "4e", 0, 0, 0.2418], ["Al", "4g", 0.1297, 0.3612, 0], ["Si", "4g", 0.2462, 0.7484, 0], ["O", "4g", 0.0773, 0.1371, 0], ["O", "4g", 0.1029, 0.5999, 0], ["O", "4g", 0.4247, 0.6376, 0], ["O", "8h", 0.2298, 0.8666, 0.2396]], "relaxed_in": "r²SCAN", "starting_structure": "a measured one from the Crystallography Open Database"}, "values": {"host_band_gap_eV": 6.83, "stable_charges": null, "transition_levels": [{"charges": "+1/0", "above_valence_band_eV": null, "below_conduction_band_eV": null}, {"charges": "0/-1", "above_valence_band_eV": null, "below_conduction_band_eV": null}], "formation_energy_with_fermi_level_at_valence_band_top_eV": {"+1": -3.25, "0": null, "-1": 7.94}, "formation_energy_with_fermi_level_in_mid_gap_eV": 0.17, "growth_for_these_energies": {"favours_the_defect": "most", "chemical_potentials_from_elements_at_0_K_eV": {"P": 0.0, "Si": -1.98}, "in_equilibrium_with": ["elemental P", "solid Al₂O₃ from the Materials Project", "solid AlPO₄ from the Materials Project"]}, "unpaired_electrons": {"+1": 0, "0": 1, "-1": 0}}, "ground_state": {"method": "r²SCAN", "program": "our DFT code", "energy_above_hull_meV_per_atom": 0, "magnetic_order": "none"}, "notes_on_the_results": {"notes": ["Aligned by the mean electrostatic potential, HSE06's valence-band top lies 0.91 eV below r²SCAN's, and its conduction-band bottom 0.24 eV above r²SCAN's, whose gap is 5.68 eV with the supercell's settings. Unless it is said below, a deep level stays put while those edges move, so its depth changes by that edge's shift.", "The charges' crossing (+1/−1) lies 5.59 eV above the valence-band top.", "At a charge of +1, it has 4 O at 1.53 to 1.56 Å, where Si had 4 O at 1.63 Å. At a charge of −1, it has 3 O at 1.63 to 1.66 Å, where Si had 4 O at 1.63 Å (of which 1 O is now 2.84 Å away), and lies 1.2 Å off the site. At a charge of 0 the defect has the localised electron. 33% of its orbital is on one P, with 59% in all on three O nearby. The P's 4 bonds to O, of 1.53 to 1.56 Å, lengthen by 0.10 Å. At one O, the angle between its two bonds closes from 132° to 117°.", "The following capture's numbers are only for information, and aren't settled, since the energy of one of its two charges isn't. At a charge of 0 the defect can capture a hole from the valence-band top, which frees 5.17 eV. The atoms then move, by 2.6 amu^½ Å in mass-weighted distance, and give 3.37 eV to phonons, so the emission peaks at 1.80 eV. Of that relaxation, 0.55 eV is the correction for the cell's size, mostly for the ions' polarisation beyond it. The motion and its forces are only those within the cell. By the forces that set off that motion, the phonons' mean energy is 73 meV, and so the Huang–Rhys factor is 46. That makes the band 1.17 eV wide at half its height in the cold, and 1.24 eV at 300 K. The two states' parabolas cross 0.24 eV up, which is the classical barrier to capture without light. Any error in HSE06's gap passes into these energies.", "At a charge of 0 the electron is loosely trapped. In our tests such ones came out up to 1.1 eV deeper than in HSE06, so that charge's energy and levels aren't settled.", "These numbers aren't settled, and are only for information. The charges that came out stable are +1, 0 and −1. With the Fermi level at the valence-band top, the formation energy came out at 1.92 eV at a charge of 0. A localised carrier's energy is from an orbital of the distorted cell without it, and moves with its band edge from r²SCAN to HSE06. Counted from the valence-band top, the runs put the level (+1/0) at 5.17 eV and the level (0/−1) at 6.02 eV.", "O₂ is taken as no richer than at 1000 K and 1 bar, and all else is at 0 K. With the Fermi level less than 3.25 eV above the valence-band top its energy is below zero, so it would form until it had pushed the Fermi level back.", "Only the nearest neighbours are listed, so longer bonds may be left out. HSE06 often makes so wide a gap too narrow, by a few tenths of an eV or, in the widest, by over 2 eV, so levels may lie further from one edge or both than is given, and one just inside the true gap may be missed. The edges' error also passes into the formation energies of charged states, and of those with a shallow or localised carrier.", "Another form of this crystal is 2 meV per atom lower, so this one may be unstable to a distortion that this supercell can't hold."]}, "run_times": {"this_property": ["Our DFT code, r²SCAN single point (32 atoms, 24 k-points): 11 s on 4 vCPUs (AMD EPYC).", "Our DFT code, HSE06 single point (32 atoms, 16 k-points): 43 s on 16 vCPUs (AMD EPYC).", "Our DFT code, r²SCAN single point with band energies (32 atoms, 54 k-points, bands at 4 k-points): 16 s on 4 vCPUs (AMD EPYC).", "Our DFT code, r²SCAN DFPT Γ-point phonons, permittivity and Born charges with their ground state (32 atoms, 24 k-points, further k-points of its own for the field's response): 50 s on 16 vCPUs (AMD EPYC).", "pydefect, finite-size charge corrections, 14 runs: 2 to 3 s each on 4 vCPUs (AMD EPYC), summing to 38 s.", "Its runs, timed or not, include those on the perfect crystal, and any on an element, but not those behind its hull of competing phases."]}}